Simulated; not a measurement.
{"formula": "NiPt3O6", "space_group": "Cmmm", "property": "electric field gradients and quadrupole couplings", "method": {"name": "r²SCAN+U (U = 2.4 eV on Ni)", "program": "our DFT code", "known_error": "In our tests on 74 crystals, none a known magnet or with a U, 83 quadrupole couplings lay typically 10% from the measured ones, but small ones can be far off, and in four salts with nearly degenerate d orbitals Fe's Mössbauer splittings were mostly 1.6 to 3 times too large."}, "notes": ["The gradients are for atoms at rest. Vzz is the tensor's principal value of largest size. A coupling is the size of eQVzz/h, for the isotope's tabulated quadrupole moment Q (Stone, IAEA, INDC(NDS)-0833, 2021). A site's number counts its element's sites in the structure's order.", "Spin–orbit coupling is left out, which can move the gradients at and beside Pt. In our tests it moved some heavy elements' by next to nothing, and Bi's in Bi₂Se₃ by over half.", "The gradient at Ni is less sure than the known error says. In our repeats of gradients over 0.3 × 10²¹ V/m² that passed our other checks, our DFT code's and VASP's sizes differed by over a quarter at 17 of 48 sites of Ni and 12 of 44 of Ir, against 4% of all others.", "The gradients are those of the magnetic state, whose order, uneven filling of the orbitals or slight distortion can give a site a gradient or an asymmetry that the structure's symmetry forbids. Where it makes a site's atoms differ, the largest is given. An NQR line leaves out the hyperfine field of that order, which would split it.", "The remaining notes are on the crystal's structure and ground state.", "In our tests on oxides of divalent Mn or Ni, the gap in r²SCAN with a U was mostly too narrow, by up to 1.8 eV.", "r²SCAN+U can choose the wrong magnetic order, or give one to a crystal that really has none."], "caution": "Some of these results are doubtful; see the notes after them.", "structure": {"cell": {"a": 7.145, "b": 9.889, "c": 3.159}, "sites": [["Ni", "2a", 0, 0, 0], ["Pt", "2b", 0.5, 0, 0], ["Pt", "4f", 0.25, 0.25, 0.5], ["O", "4j", 0, 0.147, 0.5], ["O", "8p", 0.2104, 0.3727, 0]], "relaxed_in": "r²SCAN+U (U = 2.4 eV on Ni)", "starting_structure": "a calculated one from the Materials Project"}, "values": {"sites": {"Ni": {"Vzz_1e21_V_per_m2": 7.66, "asymmetry": 0.65, "isotope": "61Ni", "quadrupole_coupling_size_MHz": 30.0, "highest_NQR_line_MHz": 16.0}, "Pt1": {"Vzz_1e21_V_per_m2": null}, "Pt2": {"Vzz_1e21_V_per_m2": null}, "O1": {"Vzz_1e21_V_per_m2": -11.4, "asymmetry": 0.6, "Vzz_axis": "along c", "isotope": "17O", "quadrupole_coupling_size_MHz": 7.05, "highest_NQR_line_MHz": 1.99}, "O2": {"Vzz_1e21_V_per_m2": -11.1, "asymmetry": 0.19, "Vzz_axis": "at 71° to its shortest bond (to Pt)", "isotope": "17O", "quadrupole_coupling_size_MHz": 6.87, "highest_NQR_line_MHz": 2.05}}}, "ground_state": {"method": "r²SCAN+U", "program": "our DFT code", "energy_above_hull_meV_per_atom": 0, "magnetic_order": "antiferromagnetic"}, "notes_on_the_results": {"notes": ["In 10²¹ V/m², Vzz comes out as +6.75 (asymmetry 0.88) at Pt1 and +6.33 (asymmetry 0.15) at Pt2. That isn't given as a value, since it's what is left of large parts that cancel, on which our codes have disagreed.", "By Löwdin's projections, O1's p orbital along the axis of Vzz holds 1.85 electrons, and the two across it 1.58 each on average; O2's p orbital along the axis of Vzz holds 1.82 electrons, and the two across it 1.55 each on average. These counts move charge from anions to cations, so they compare only between sites with like neighbours, and to about 0.03 electron. In our tests such counts followed large changes of a gradient, but not always those of about 10%.", "Where the asymmetry is near 1, Vzz's sign and axis say little."]}, "run_times": {"this_property": ["Our DFT code, r²SCAN+U single point with electric field gradients (20 atoms, 180 k-points, spin-polarised): 18 s on 16 vCPUs (AMD EPYC).", "Our DFT code, r²SCAN+U single point (20 atoms, 180 k-points, spin-polarised): 30 s on 16 vCPUs (AMD EPYC).", "Together these used 13 vCPU-minutes."]}}